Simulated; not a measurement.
{"reaction": "[MoF(H₂O)₅]²⁺ + F⁻ ⇌ [MoF₂(H₂O)₄]⁺ + H₂O", "what": "Binding of F⁻, to give Mo(III) with 2 × fluoride, at a net charge of +1", "ligand": {"name": "fluoride", "as_a_neutral_molecule": "HF", "SMILES_without_its_movable_protons,_and_with_its_donors_numbered": "[F-:1]"}, "about": "An equilibrium in water at 25 °C and infinite dilution, of the sort that decides what wet etches, cleans and polishes dissolve and keep in solution. A complex here has one central atom, and is given in its lowest form found, with whatever number of bound waters that has. Ions and ligands are crossed to fill series, so many of these species would really precipitate, polymerise or react further, or form too slowly to be seen, and none of that is considered.", "series": ["Binding of F⁻, to give M(III) with 2 × fluoride, at a net charge of +1", "Binding of L, with a charge of −1, to give Mo(III) with 2 × L, at a net charge of +1", "Binding of F⁻, to give Mo(III) with n × fluoride, at a net charge of +3 − n"], "method": {"solvent": "There are two models of the water, both inside a continuum. The fuller one gives each solute 12 explicit outer waters, beyond any that are bound to its centre. The other has no outer waters. The continuum has no hydrogen bonds, and hydrates small or highly charged ions too weakly, so without outer waters a reaction that neutralises charge is often too favourable by many powers of ten.", "structures": "The learned potential OrbMol-v2, with a cheap continuum and corrections from DFT, searched the number of bound waters, the donors, the protons' places, the shape and the conformation. The lowest forms were then relaxed in B3LYP-D4 by PySCF, in C-PCM water with SMD's radii, with def2-SVP on H to F, def2-TZVP on heavier atoms (less the main groups' f functions), and diffuse functions on N, chalcogens and halogens. They were ranked by their free energy in ωB97M-V, the main method, less 8 kJ/mol for each bound water, which is our estimate of its gain from outer waters. The lowest was given outer waters, as were any close second and any likely form with one or two more bound waters, which may last only among outer ones. The lowest of those was then taken, by that method and the potential's vibrations, or by DFT's own where those were in doubt. It's used in every method. The model with no outer waters uses the form from which that cluster was begun, which needn't be its own lowest. Except under its clusters, a species is described below as it is with no outer waters.", "outer_waters": "The learned potential searched about 250 arrangements of the outer waters on that form, and B3LYP-D4 relaxed the whole of the likeliest cluster in which the solute keeps its protons and ligands. Its vibrations are from one-sided differences of DFT's forces, less the potential's estimate of their anharmonic error. A solute X has the chemical potential of X(H₂O)₁₂, less that of (H₂O)₁₂ at a twelfth of the liquid's concentration. One minimum so stands for the liquid's many arrangements. Bound waters may come off as it relaxes, which leaves more than 12 outer ones, and those further ones are subtracted at water's own chemical potential. The solute's conformation isn't searched again among the waters, so it may keep an inner hydrogen bond that they would really open. A free ligand, or an ion with only water's ligands, usually has the mean of two or three independent searches. Any CCSD(T) value with outer waters is ωB97M-V's, plus what CCSD(T) changes in the reaction without them, in which each proton is for this counted as H₃O⁺ less H₂O. There is none if a species has another form among the waters.", "free_energies": "All methods share the terms for nuclear motion: a rigid rotor with B3LYP-D4's unscaled harmonic vibrations, from differences of its forces, with Grimme's free-rotor entropy for modes under about 100 cm⁻¹. Small imaginary wavenumbers, which waters' nearly free turns often give, count as real. The terms include the spin's multiplicity and the symmetry number, which for a complex and its clusters is that of its donors on the nearest ideal polyhedron, halved if it's chiral and its ligand isn't. A linear complex has the whole molecule's, if that is larger. Other forms, conformers and orbital degeneracy aren't counted. Solutes are at 1 mol/L, and water is the pure liquid.", "stand_ins": "So it searched again, with a closed-shell element standing in for the centre, for the outer waters of [MoF(H₂O)₅]²⁺, and for the outer waters of [MoF₂(H₂O)₄]⁺. DFT relaxed both results with the real element, and the second was taken if it was clearly lower or a new form.", "energies": "Final energies are single points by PySCF, in the def2-TZVPD basis with density fitting, in SMD's continuum of water at 25 °C, with SMD18's radii for Br and I and at least 2 Å for each metal. Elements past Kr have def2's scalar-relativistic core potentials, and there is no other relativity, no spin–orbit coupling and no counterpoise correction. The second continuum is C-PCM, with 1.2 times the van der Waals radii (1.32 Å for H, and at least 2.4 Å for metals) and no surface tensions. The values in a vacuum are on the same structures. There most ions with two or more negative charges don't bind their last electrons, which only the basis holds in. Open shells are unrestricted. Several fillings of the centre's open shell were tried where its levels lie close.", "water": "With outer waters, a water molecule's chemical potential is the step from (H₂O)₁₂ to (H₂O)₁₃, by the means of about 16 searches of each. Without them, it's that of one molecule in the continuum, at 55.34 mol/L.", "properties": "Charges, spins and Wiberg's bond orders are of ωB97M-V's orbitals in SMD, in intrinsic atomic orbitals that are built on the free atoms' Hartree–Fock orbitals. The frontier levels are that calculation's too, where the lowest empty one is often a diffuse state, and the dipole is about the centre of mass.", "tests": "Of 464 species that were searched again with twice the starts, 13 came out over 14 kJ/mol lower with outer waters, which is 2.5 powers of ten in a constant, and 13 as much higher. The largest fall was 25 kJ/mol. Of 925 searches of outer waters on ions that had several, 1 ended over 25 kJ/mol above their middle one, or the lower of two. Such a stray is left out, but wouldn't be noticed in a complex with a ligand, which nearly always has only one. In 189 reactions with no outer waters, ωB97M-V/def2-QZVPPD was 2.9 kJ/mol from the main method on average (4.2% of their free energies' mean size). In 189 reactions with no outer waters, ωB97M-V by Psi4 was 0.9 kJ/mol from the main method on average (1.3% of their free energies' mean size).", "runs": "The runs below include those on rival forms, whose warnings needn't apply to the forms that are used."}, "results": [{"model": "with 12 outer waters", "equation": "[MoF(H₂O)₅]²⁺ + F⁻ ⇌ [MoF₂(H₂O)₄]⁺ + H₂O", "known_error": "Against 553 binding constants that were measured, or follow from measured constants, ωB97M-V's values with 12 outer waters were 2.5 powers of ten off on average (50% of their mean size), with a mean error of +1.8. The other methods' average misses were: PBE0-D3(BJ) 3.3, r²SCAN-D4 2.9, CCSD(T) 2.5 (on 131). Between like-charged cases that differ only in the ion or the ligand, the 2741 changes were off by 67% of their measured mean size, and 92% of the 1754 of a power of ten or more had the right sign. Within one oxidation state, the 2708 changes were off by 67% of their measured mean size, and 92% of the 1736 of a power of ten or more had the right sign. The check of ωB97M-V, whose marks were 2 powers of ten, 50% and 85%, was missed. For the 270 with a ligand that we class, like this one, as binding by one donor, the mean error was +0.3, with a standard deviation of 1.9. For the 137 with this case's charges, the mean error was +1.3, with a standard deviation of 2.0. For the 44 with this ligand, the mean error was +0.1, with a standard deviation of 1.5. Too few have this ion to give an error for those.", "scatter": "Independent searches of one solute's outer waters scatter by about 6 kJ/mol, which here is a standard deviation of about 1.5 in the value.", "log₁₀ K of binding": {"ωB97M-V": 3.4, "PBE0-D3(BJ)": 2.7, "r²SCAN-D4": 2.7}, "agreement": "The 3 methods agree in sign, and span 0.7, or 21% of ωB97M-V's value. They share the structures and the model of the water, whose errors aren't in that spread."}, {"model": "with no outer waters", "equation": "[MoF(H₂O)₅]²⁺ + F⁻ ⇌ [MoF₂(H₂O)₄]⁺ + H₂O", "known_error": "Against 553 binding constants that were measured, or follow from measured constants, ωB97M-V's values with no outer waters were 9.3 powers of ten off on average (185% of their mean size), with a mean error of +9.3. The other methods' average misses were: PBE0-D3(BJ) 10.0, r²SCAN-D4 10.1, LC-ωPBE-D3(BJ) 10.4, CCSD(T) 9.1 (on 188). Between like-charged cases that differ only in the ion or the ligand, the 2741 changes were off by 121% of their measured mean size, and 93% of the 1754 of a power of ten or more had the right sign. Within one oxidation state, the 2708 changes were off by 120% of their measured mean size, and 93% of the 1736 of a power of ten or more had the right sign. The check of ωB97M-V, whose marks were 2 powers of ten, 50% and 85%, was missed. For the 270 with a ligand that we class, like this one, as binding by one donor, the mean error was +6.9, with a standard deviation of 5.1. For the 137 with this case's charges, the mean error was +7.7, with a standard deviation of 4.2. For the 44 with this ligand, the mean error was +14.4, with a standard deviation of 3.7. Too few have this ion to give an error for those.", "log₁₀ K of binding": {"ωB97M-V": 19.2, "PBE0-D3(BJ)": 19.1, "r²SCAN-D4": 20.6, "LC-ωPBE-D3(BJ)": 18.2}, "agreement": "The 4 methods agree in sign, and span 2.4, or 13% of ωB97M-V's value. They share the structures and the model of the water, whose errors aren't in that spread.", "in_another_continuum": {"ωB97M-V in C-PCM": 23.4}}], "free_energy's_parts_kJ_per_mol": {"ωB97M-V energy in a vacuum": -990.9, "ωB97M-V SMD solvation": 887.8, "B3LYP-D4 nuclear motion, with spin and symmetry": -6.3, "total with no outer waters": -109.4, "ωB97M-V change to the model with outer waters": 90.2, "total with 12 outer waters": -19.2}, "species": [{"species": "[MoF(H₂O)₅]²⁺", "spin": "quartet", "spins_tried": ["quartet"], "ωB97M-V_⟨S²⟩": 3.757, "coordination_number": 6, "shape": "octahedral", "opposite_each_other": ["F and H₂O", "H₂O and H₂O", "H₂O and H₂O"], "bonds_to_the_centre": [{"donor": "F", "B3LYP-D4_lengths_Å": [1.97], "ωB97M-V_bond_orders": [0.59]}, {"donor": "H₂O", "B3LYP-D4_lengths_Å": [2.151, 2.153, 2.154, 2.155, 2.182], "ωB97M-V_bond_orders": [0.35, 0.35, 0.35, 0.35, 0.31]}], "ωB97M-V_charges_e": {"Mo": 1.59, "F": -0.63, "H₂O, on average": 0.21}, "ωB97M-V_spin_on_the_centre": 2.84, "most_positive_proton": {"on": "O", "ωB97M-V_charge_e": 0.45, "B3LYP-D4_bond_length_Å": 0.974}, "ωB97M-V_levels_eV": {"highest filled": -9.026, "lowest empty": 0.308}, "ωB97M-V_dipole_D": 13.15, "ωB97M-V_SMD_solvation_energy_kJ_per_mol": -1011.8, "B3LYP-D4_zero_point_energy_kJ_per_mol": 330.1, "symmetry_number": 4, "searched": {"relaxations by the learned potential": 132, "constitutions ranked by DFT": 3, "forms that DFT began to relax": 7}, "its_clusters_with_outer_waters": [{"hydrogen_bonds_given_to_the_outer_waters": 10, "hydrogen_bonds_taken_from_them": 4, "ωB97M-V_charge_on_them_e": 0.69, "B3LYP-D4_bonds_to_the_centre_Å": {"F": [2.016], "H₂O": [2.126, 2.144, 2.153, 2.181, 2.185]}, "ωB97M-V_chemical_potential_less_that_with_no_outer_waters_kJ_per_mol": -58.9}]}, {"species": "F⁻", "spin": "singlet", "ωB97M-V_most_negative_donor's_charge_e": -1.0, "ωB97M-V_levels_eV": {"highest filled": -10.196, "lowest empty": 3.901}, "ωB97M-V_dipole_D": 0.0, "ωB97M-V_SMD_solvation_energy_kJ_per_mol": -358.7, "B3LYP-D4_zero_point_energy_kJ_per_mol": 0.0, "symmetry_number": 1, "its_clusters_with_outer_waters": [{"hydrogen_bonds_given_to_the_outer_waters": 0, "hydrogen_bonds_taken_from_them": 5, "ωB97M-V_charge_on_them_e": -0.36, "ωB97M-V_chemical_potential_less_that_with_no_outer_waters_kJ_per_mol": -73.5}, {"hydrogen_bonds_given_to_the_outer_waters": 0, "hydrogen_bonds_taken_from_them": 4, "ωB97M-V_charge_on_them_e": -0.35, "ωB97M-V_chemical_potential_less_that_with_no_outer_waters_kJ_per_mol": -68.4}, {"hydrogen_bonds_given_to_the_outer_waters": 0, "hydrogen_bonds_taken_from_them": 4, "ωB97M-V_charge_on_them_e": -0.33, "ωB97M-V_chemical_potential_less_that_with_no_outer_waters_kJ_per_mol": -70.5}]}, {"species": "[MoF₂(H₂O)₄]⁺", "spin": "quartet", "spins_tried": ["quartet"], "ωB97M-V_⟨S²⟩": 3.757, "coordination_number": 6, "shape": "octahedral", "opposite_each_other": ["F and H₂O", "F and H₂O", "H₂O and H₂O"], "bonds_to_the_centre": [{"donor": "F", "B3LYP-D4_lengths_Å": [1.987, 1.988], "ωB97M-V_bond_orders": [0.55, 0.55]}, {"donor": "H₂O", "B3LYP-D4_lengths_Å": [2.171, 2.172, 2.2, 2.2], "ωB97M-V_bond_orders": [0.33, 0.33, 0.29, 0.29]}], "ωB97M-V_charges_e": {"Mo": 1.56, "F, on average": -0.66, "H₂O, on average": 0.19}, "ωB97M-V_spin_on_the_centre": 2.8, "most_positive_proton": {"on": "O", "ωB97M-V_charge_e": 0.445, "B3LYP-D4_bond_length_Å": 0.973}, "ωB97M-V_levels_eV": {"highest filled": -8.351, "lowest empty": 0.425}, "ωB97M-V_dipole_D": 17.39, "ωB97M-V_SMD_solvation_energy_kJ_per_mol": -451.9, "B3LYP-D4_zero_point_energy_kJ_per_mol": 268.6, "symmetry_number": 2, "searched": {"relaxations by the learned potential": 132, "constitutions ranked by DFT": 4, "forms that DFT began to relax": 7}, "B3LYP-D4_harmonic_wavenumbers_cm⁻¹": "21i 27 68 105 110 120 126 132 142 147 166 173 176 359 362 381 386 427 432 464 470 498 526 643 653 659 682 1587 1588 1590 1591 3722 3724 3729 3730 3793 3794 3800 3802", "B3LYP-D4_atoms_Å": "Mo 0.000 0.000 0.000; F -0.674 0.887 1.646; F -1.380 0.799 -1.187; O 1.294 1.706 -0.367; O 1.512 -0.961 1.277; O -1.324 -1.683 0.357; O 0.831 -0.954 -1.800; H 1.853 1.657 -1.162; H 1.884 1.976 0.359; H 1.845 -0.451 2.036; H 2.293 -1.352 0.850; H -0.993 -2.377 0.954; H -1.667 -2.144 -0.429; H 1.407 -1.729 -1.685; H 0.205 -1.188 -2.508", "its_clusters_with_outer_waters": [{"hydrogen_bonds_given_to_the_outer_waters": 8, "hydrogen_bonds_taken_from_them": 3, "ωB97M-V_charge_on_them_e": 0.5, "B3LYP-D4_bonds_to_the_centre_Å": {"F": [2.025, 2.032], "H₂O": [2.141, 2.155, 2.156, 2.185]}, "ωB97M-V_chemical_potential_less_that_with_no_outer_waters_kJ_per_mol": -48.6}], "the_first_cluster's_B3LYP-D4_atoms_Å": "Mo 0.000 0.000 0.000; F -0.891 1.314 1.257; F -1.280 0.511 -1.493; O 1.290 1.599 -0.652; O 1.339 -0.668 1.551; O -1.386 -1.491 0.664; O 1.071 -1.388 -1.303; H 1.809 1.401 -1.469; H 1.875 2.056 0.014; H 1.788 -0.059 2.200; H 1.920 -1.432 1.331; H -1.318 -1.716 1.635; H -1.427 -2.341 0.138; H 1.644 -2.023 -0.794; H 0.548 -1.919 -1.966; O 0.561 -4.813 0.684; H 0.195 -4.874 1.579; H -0.175 -4.451 0.130; O 2.302 1.108 3.267; H 2.519 1.827 2.621; H 3.121 0.921 3.751; O 2.667 2.891 1.246; H 2.183 3.745 1.394; H 3.580 3.137 1.028; O 2.416 -2.887 0.442; H 1.802 -3.659 0.587; H 3.309 -3.248 0.338; O 1.189 5.122 1.652; H 1.208 5.747 0.910; H 1.451 5.650 2.423; O -1.212 -1.855 3.310; H -0.908 -0.950 3.581; H -0.483 -2.447 3.549; O -0.501 0.756 3.834; H -0.715 1.030 2.911; H 0.470 0.864 3.869; O -0.489 0.024 -3.982; H 0.458 0.255 -3.920; H -0.839 0.274 -3.092; O -1.422 -3.676 -0.838; H -2.291 -4.138 -0.928; H -1.171 -3.361 -1.733; O 2.220 0.526 -2.962; H 3.133 0.463 -3.278; H 2.042 -0.310 -2.477; O -0.408 -2.574 -3.197; H -0.499 -1.685 -3.635; H 0.081 -3.134 -3.820; O -3.851 -4.933 -1.042; H -4.424 -4.723 -0.286; H -3.783 -5.901 -1.032"}], "run_times": ["a search by a learned potential (OrbMol-v2, with a cheap continuum), with single points and forces by B3LYP-D4 in C-PCM water in PySCF, 2 runs (15 to 17 atoms): 143 to 175 s each on 8 vCPUs (AMD EPYC).", "relaxation of the likeliest forms by B3LYP-D4 in C-PCM water, in PySCF, 2 runs (15 to 17 atoms): 367 to 753 s each on 8 vCPUs (AMD EPYC).", "a search by a learned potential (OrbMol-v2, with a cheap continuum), with single points by B3LYP-D4 in C-PCM water in PySCF (3 atoms): 18 s on 8 vCPUs (AMD EPYC).", "relaxation of the likeliest forms by B3LYP-D4 in C-PCM water, in PySCF (3 atoms): 17 s on 4 vCPUs (AMD EPYC).", "vibrations by B3LYP-D4 in C-PCM water, in PySCF (3 atoms): 5 s on 4 vCPUs (AMD EPYC).", "def2-TZVPD single points in PySCF, in four functionals in SMD water, and in ωB97M-V also in C-PCM and a vacuum, 9 runs (1 to 17 atoms): 8 to 451 s each on 4 vCPUs (AMD EPYC).", "vibrations by B3LYP-D4 in C-PCM water, in PySCF, 2 runs (15 to 17 atoms): 247 to 262 s each on 16 vCPUs (AMD EPYC).", "a search of outer waters by a learned potential (OrbMol-v2, with a cheap continuum), 5 runs (37 to 53 atoms): 409 to 706 s each on 32 vCPUs (AMD EPYC, Intel Xeon).", "relaxation with outer waters by B3LYP-D4 in C-PCM water, in PySCF, 7 runs (37 to 53 atoms): 219 to 1,225 s each on 16 vCPUs (AMD EPYC).", "a search of outer waters by a learned potential (OrbMol-v2, with a cheap continuum), with a closed-shell stand-in for the centre, 2 runs (51 to 53 atoms): 1,583 to 1,695 s each on 32 vCPUs (AMD EPYC).", "vibrations with outer waters by B3LYP-D4 in C-PCM water, in PySCF, 9 runs (37 to 53 atoms): 590 to 1,701 s each on 32 vCPUs (AMD EPYC, Intel Xeon).", "def2-TZVPD single points in PySCF, in three functionals in SMD water, 2 runs (51 to 53 atoms): 1,000 to 1,327 s each on 16 vCPUs (AMD EPYC).", "single point by B3LYP-D4 in C-PCM water, in PySCF (1 atoms): 10 s on 4 vCPUs (AMD EPYC).", "def2-TZVPD single points in PySCF, in three functionals in SMD water, 3 runs (37 atoms): 510 to 528 s each on 8 vCPUs (AMD EPYC)."]}